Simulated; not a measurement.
{"formula": "CoSnSb", "space_group": "Pmn2_1", "property": "magnetic ground state among collinear orders", "method": {"name": "r²SCAN", "program": "dft", "known_error": "On metals of V to Ni other than oxides and halides in our tests, it told rightly whether a magnet has a net moment or is an antiferromagnet in 82 of 96, made strong magnets' net moments 14% too large on average, and gave moments to 13 of 22 that have no magnetic order. Its competing phases and elements may have used any of our builds. Put on one zero, their energies agreed within 0.13 meV per atom in nine of ten, but about one magnetic run in fifty ended in another state."}, "notes": ["The moments are spins alone, and a site's is that within a sphere whose radius is about 0.4 of its atom's shortest bond.", "The values with spin–orbit coupling rest on a further run, with no atom moved and the spins started along c. All the others leave it out.", "r²SCAN puts the magnetic metals Cr, Fe and Co too low in energy beside many of their compounds, so one that has been made can seem unstable, most of all where that element is among its competing phases. r²SCAN puts grey tin, the reference for Sn, about 0.1 eV per atom too far below white tin, the metal (against the real difference in Mehl et al., arXiv:2010.07168). So a metal's formation energy can be about 0.1 eV too high for each Sn atom, as our fit to measured intermetallics also finds, with a wide scatter. That changes its energy above the hull only where elemental Sn is a competing phase.", "Plain r²SCAN's moments in the antiferromagnetic metals that we tested were about right where the measured ones are large, but 1 to 2 μB too high where those are about 2 μB or less. Plain r²SCAN also gives moments, small or large, to many metals that have no magnetic order."], "caution": "Some of these results are doubtful; see the notes after them.", "structure": {"cell": {"a": 3.181, "b": 5.94, "c": 6.396}, "sites": [["Co", "2a", 0, 0.2374, 0], ["Sn", "2a", 0, 0.4516, 0.3553], ["Sb", "2a", 0, 0.0572, 0.6381]], "relaxed_in": "r²SCAN", "starting_structure": "a calculated one from the Alexandria database"}, "values": {"magnetic_order": "antiferromagnetic", "kind_of_order_is_decided_in_this_method": true, "net_moment_μB_per_formula_unit": 0.0, "site_moments_μB": {"Co": [0.7, -0.7]}, "with_spin_orbit": {"sizes_of_spin_moments_μB": {"Co": 0.69}}, "without_it_on_the_same_k_points": {"sizes_of_spin_moments_μB": {"Co": 0.7}}, "list_of_orders": [{"order": "the ground state's order (spins opposed in half of the Co–Co pairs at 4.55 Å, half at 4.74 Å and none at 5.95 Å)", "energy_meV_per_magnetic_atom": -6.2}, {"order": "spins opposed in half of the Co–Co pairs at 4.55 Å, half at 4.74 Å and half at 5.95 Å", "energy_meV_per_magnetic_atom": -5.5}, {"order": "spins opposed in all of the Co–Co pairs at 4.55 Å, all at 4.74 Å and none at 5.95 Å", "energy_meV_per_magnetic_atom": -5.4}, {"order": "spins opposed in half of the Co–Co pairs at 4.55 Å, half at 4.74 Å and all at 5.95 Å", "energy_meV_per_magnetic_atom": -4.6}, {"order": "parallel spins", "energy_meV_per_magnetic_atom": 0}]}, "ground_state": {"method": "r²SCAN", "program": "dft", "energy_above_hull_meV_per_atom": 100}, "notes_on_the_results": {"notes": ["By their coarse meshes of k-points, the list's energies can be several meV off.", "Spins are parallel out to 3.18 Å, and opposed in half of the Co–Co pairs at 4.55 Å and in half at 4.74 Å. The spins form (001) layers 3.2 Å apart, two up and two down.", "This is the lowest state found from 14 collinear starts. The list's distances and energies, per Co, are from rougher runs with fewer k-points, on the structure relaxed from parallel spins. With the two compared states relaxed and with the full k-points, this state lies 4.5 meV per Co below parallel spins. The list leaves out further states, from −1.5 up."]}}